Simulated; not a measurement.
{"material": "amorphous B₀.₅Sc₀.₅O₁.₂₉N₀.₁₄ on 4H-SiC", "family": "amorphous insulators on GaN and silicon carbide", "design": {"channel": "4H-SiC", "host": "Sc", "guest": "B", "share": 0.5, "nitrogen": 0.1}, "what": "one cell of amorphous B₀.₅Sc₀.₅O₁.₂₉N₀.₁₄", "formula": "Sc25B25N8O63", "method": "Quenched from the melt with the learned potential PET-MAD, which also gave the vibrations, and relaxed with its cell in r²SCAN (our DFT code). The gap with vibrations is from one snapshot, so its difference from the gap at rest is noisy. A gap is at Γ. It passes over one filled level for every 20 anions, and up to as many empty ones that are spread over fewer than ten atoms. The optical permittivity is from r²SCAN in VASP.", "check_against_measurements": {"summary": "Barriers for holes were compared with 18 photoemission values from three groups, mostly of simple oxides on GaN. A change of insulator within one group's values was 0.63 eV off, against 1.03 eV for predicting no change, but among the metal oxides alone it was hardly better than predicting no change. Barriers for electrons failed the same check (1.6 eV off, no better than no change), and oxynitrides, the interface's own dipole and the other properties are unchecked.", "properties": {"barrier for holes": {"bar": "missed, with an error in a change of 0.63 eV, where 0.5 was allowed and predicting no change gives 1.03", "least_change_taken_as_resolved": "0.65 eV"}}, "failed": {"barrier for electrons": "an error in a change of 1.63 eV, against a bar of 0.50 and 1.60 for predicting no change"}}, "known_limit": "Against 12 measured cases on GaN and SiC, ten of this method's conduction edges were within about 0.8 eV, as often high as low. MgO's was about 3 eV too low, and that of an oxide of Al and Ti 1.5 eV too high. So a change in the barrier for electrons between insulators was no better than predicting none.", "caveats": ["By our own rule, a cell is partly crystallised if its cations' strongest Bragg peak is over half a perfect crystal's. Glassy ones have 0.15 to 0.4 of it, and some lie between.", "The hybrid's gaps of these glasses can miss those of real films by about 2 eV either way. Silica's is 9.9 eV against a measured 8.9 (Afanas'ev and Stesmans, 2000), and MgO's barriers on GaN are 2.3 eV for holes and 0.1 for electrons, against a measured 1.2 and 2.8 (Supardan and colleagues, 2019)."], "quench_ps": 15.0, "partly_crystallised": false, "density_g_cm3": 2.683, "optical_permittivity_zz": 3.2, "gap_ev": {"r2scan": 4.391, "hse06": 5.62, "dielectric_dependent_pbe0": 6.994, "dielectric_dependent_pbe0_with_vibrations": 6.756}, "cations": {"B": {"anions_around": 2.88, "median_bond_angstrom": 1.376}, "Sc": {"anions_around": 5.56, "median_bond_angstrom": 2.105}}, "largest_force_left_ev_angstrom": 0.038, "structure_from_learned_potential": {"lattice_angstrom": [[11.584, 0.0, 0.0], [0.0, 11.584, 0.0], [0.0, 0.0, 11.584]], "sites_fractional": [["Sc", 0.2921, 0.6279, 0.3034], ["B", 0.0259, 0.7957, 0.9885], ["Sc", 0.6494, 0.4713, 0.9256], ["B", 0.1972, 0.6402, 0.7922], ["Sc", 0.574, 0.2092, 0.8409], ["O", 0.1547, 0.3333, 0.0069], ["O", 0.2789, 0.2269, 0.1196], ["O", 0.9521, 0.3752, 0.8859], ["O", 0.3101, 0.7782, 0.2197], ["Sc", 0.665, 0.8124, 0.3909], ["O", 0.7569, 0.875, 0.8625], ["Sc", 0.7288, 0.5951, 0.5629], ["O", 0.1602, 0.3118, 0.7372], ["N", 0.5392, 0.9698, 0.3309], ["Sc", 0.496, 0.8027, 0.6409], ["B", 0.555, 0.3779, 0.6936], ["O", 0.1302, 0.9514, 0.7347], ["B", 0.8645, 0.1379, 0.7353], ["O", 0.6466, 0.6467, 0.8966], ["Sc", 0.9178, 0.3427, 0.7088], ["O", 0.0236, 0.1308, 0.0685], ["O", 0.419, 0.6492, 0.0524], ["O", 0.4356, 0.1249, 0.9014], ["O", 0.9282, 0.1558, 0.3434], ["O", 0.6255, 0.6763, 0.6894], ["O", 0.8118, 0.9433, 0.1097], ["Sc", 0.577, 0.1528, 0.2941], ["O", 0.8169, 0.227, 0.0903], ["Sc", 0.0116, 0.6036, 0.4107], ["N", 0.9555, 0.4309, 0.3713], ["O", 0.3528, 0.463, 0.5074], ["O", 0.9868, 0.326, 0.5464], ["Sc", 0.3078, 0.1469, 0.4531], ["O", 0.8211, 0.8408, 0.286], ["O", 0.0732, 0.3193, 0.2353], ["O", 0.8167, 0.5004, 0.9821], ["O", 0.2928, 0.1099, 0.645], ["O", 0.5664, 0.7377, 0.2497], ["B", 0.1044, 0.0247, 0.3169], ["Sc", 0.9193, 0.7738, 0.588], ["O", 0.9209, 0.6069, 0.555], ["Sc", 0.5199, 0.4623, 0.4379], ["Sc", 0.1547, 0.1317, 0.7522], ["B", 0.5542, 0.6394, 0.319], ["B", 0.2178, 0.2352, 0.0112], ["Sc", 0.0651, 0.2502, 0.4027], ["B", 0.159, 0.8467, 0.7271], ["B", 0.3279, 0.0788, 0.9228], ["Sc", 0.9815, 0.2991, 0.0474], ["O", 0.7643, 0.7399, 0.1107], ["O", 0.7862, 0.2262, 0.7164], ["O", 0.7783, 0.1505, 0.4886], ["O", 0.9796, 0.7946, 0.418], ["B", 0.8708, 0.834, 0.8469], ["O", 0.5192, 0.7838, 0.8202], ["O", 0.9399, 0.6745, 0.263], ["B", 0.328, 0.1424, 0.1925], ["B", 0.7966, 0.8431, 0.1599], ["O", 0.522, 0.8767, 0.0532], ["O", 0.7672, 0.7687, 0.5256], ["O", 0.1775, 0.6252, 0.4358], ["O", 0.9476, 0.4488, 0.1558], ["B", 0.1873, 0.4169, 0.7423], ["B", 0.6991, 0.2392, 0.0678], ["O", 0.2794, 0.4353, 0.3197], ["B", 0.8167, 0.1345, 0.3803], ["B", 0.4536, 0.5354, 0.0685], ["N", 0.4348, 0.044, 0.5125], ["O", 0.0575, 0.9762, 0.2294], ["O", 0.5827, 0.3005, 0.4068], ["O", 0.3075, 0.0293, 0.1658], ["Sc", 0.8899, 0.6086, 0.1025], ["O", 0.1252, 0.8449, 0.0322], ["Sc", 0.2669, 0.6159, 0.5805], ["O", 0.1951, 0.5806, 0.1686], ["B", 0.6032, 0.7, 0.8024], ["B", 0.9166, 0.7747, 0.3219], ["N", 0.1803, 0.7357, 0.7083], ["Sc", 0.8875, 0.0812, 0.1738], ["Sc", 0.4882, 0.9403, 0.8916], ["O", 0.2187, 0.6543, 0.9027], ["O", 0.8327, 0.0284, 0.7626], ["B", 0.9113, 0.3929, 0.4803], ["O", 0.6133, 0.2017, 0.1366], ["B", 0.9886, 0.4029, 0.256], ["B", 0.388, 0.0354, 0.6277], ["O", 0.5774, 0.8911, 0.5185], ["B", 0.2842, 0.4011, 0.4311], ["N", 0.6297, 0.6158, 0.4144], ["B", 0.5138, 0.9714, 0.4523], ["O", 0.3871, 0.1767, 0.2878], ["O", 0.0049, 0.6833, 0.0116], ["O", 0.394, 0.7118, 0.5501], ["O", 0.5392, 0.4036, 0.8067], ["Sc", 0.2434, 0.7044, 0.0612], ["O", 0.6695, 0.2911, 0.9617], ["O", 0.8025, 0.4637, 0.7825], ["Sc", 0.685, 0.2754, 0.5482], ["O", 0.2265, 0.3042, 0.4671], ["O", 0.3186, 0.9629, 0.9386], ["O", 0.6391, 0.0416, 0.8427], ["O", 0.9789, 0.1685, 0.7335], ["Sc", 0.588, 0.7158, 0.0563], ["O", 0.7469, 0.0974, 0.2934], ["O", 0.5921, 0.4474, 0.6043], ["O", 0.5526, 0.2592, 0.6703], ["B", 0.74, 0.9847, 0.8234], ["O", 0.3821, 0.4456, 0.0748], ["O", 0.9514, 0.8649, 0.929], ["B", 0.8614, 0.4524, 0.8839], ["O", 0.4606, 0.5678, 0.3032], ["O", 0.8052, 0.4109, 0.5322], ["O", 0.5744, 0.5253, 0.0723], ["Sc", 0.4382, 0.8921, 0.2058], ["O", 0.8996, 0.7727, 0.7549], ["Sc", 0.1547, 0.0107, 0.0634], ["Sc", 0.236, 0.4125, 0.1516], ["N", 0.2049, 0.528, 0.7338], ["O", 0.4263, 0.9578, 0.709], ["N", 0.2211, 0.144, 0.9283], ["N", 0.1525, 0.0868, 0.3984]]}, "structure_after_r2scan": {"lattice_angstrom": [[11.609, 0.05, 0.164], [0.05, 11.52, 0.067], [0.164, 0.067, 11.641]], "sites_fractional": [["Sc", 0.2913, 0.6305, 0.3085], ["B", 0.0308, 0.7972, 0.9865], ["Sc", 0.653, 0.4697, 0.9258], ["B", 0.2112, 0.6358, 0.8029], ["Sc", 0.5881, 0.2066, 0.8394], ["O", 0.1585, 0.3398, 0.0102], ["O", 0.2811, 0.2284, 0.1185], ["O", 0.955, 0.3709, 0.8965], ["O", 0.3088, 0.7807, 0.2213], ["Sc", 0.6587, 0.8145, 0.3862], ["O", 0.7661, 0.8687, 0.8601], ["Sc", 0.7235, 0.5963, 0.5538], ["O", 0.1323, 0.316, 0.7364], ["N", 0.5349, 0.9706, 0.3287], ["Sc", 0.4862, 0.7993, 0.6401], ["B", 0.5547, 0.3779, 0.6957], ["O", 0.1444, 0.95, 0.7485], ["B", 0.8618, 0.1269, 0.7256], ["O", 0.6436, 0.6449, 0.8914], ["Sc", 0.9317, 0.3293, 0.7222], ["O", 0.0283, 0.13, 0.069], ["O", 0.4221, 0.6508, 0.0577], ["O", 0.4432, 0.1271, 0.899], ["O", 0.9247, 0.1583, 0.3422], ["O", 0.6204, 0.6744, 0.6855], ["O", 0.8161, 0.9451, 0.1039], ["Sc", 0.5744, 0.1547, 0.2964], ["O", 0.8202, 0.2265, 0.0945], ["Sc", 0.0122, 0.6077, 0.4084], ["N", 0.9646, 0.4324, 0.374], ["O", 0.3472, 0.4587, 0.5089], ["O", 0.9643, 0.3267, 0.5489], ["Sc", 0.3014, 0.1498, 0.4522], ["O", 0.8182, 0.8427, 0.28], ["O", 0.0731, 0.3198, 0.2344], ["O", 0.8182, 0.5063, 0.9799], ["O", 0.2906, 0.116, 0.6458], ["O", 0.5642, 0.7403, 0.2455], ["B", 0.1033, 0.0264, 0.3208], ["Sc", 0.9075, 0.78, 0.579], ["O", 0.9141, 0.6105, 0.5489], ["Sc", 0.5151, 0.463, 0.4388], ["Sc", 0.1558, 0.1293, 0.7559], ["B", 0.5524, 0.6416, 0.3163], ["B", 0.2224, 0.2412, 0.011], ["Sc", 0.0561, 0.2551, 0.4058], ["B", 0.1753, 0.845, 0.7396], ["B", 0.3341, 0.0851, 0.922], ["Sc", 0.986, 0.299, 0.0553], ["O", 0.765, 0.7415, 0.1074], ["O", 0.7882, 0.221, 0.7197], ["O", 0.7743, 0.1485, 0.4896], ["O", 0.9734, 0.799, 0.4116], ["B", 0.8812, 0.8299, 0.8403], ["O", 0.5178, 0.7853, 0.8177], ["O", 0.9375, 0.6749, 0.2612], ["B", 0.3286, 0.1445, 0.193], ["B", 0.7973, 0.8445, 0.155], ["O", 0.5237, 0.877, 0.0487], ["O", 0.7574, 0.7723, 0.5204], ["O", 0.1753, 0.6295, 0.4432], ["O", 0.9429, 0.4491, 0.1596], ["B", 0.176, 0.4167, 0.7473], ["B", 0.7037, 0.2381, 0.07], ["O", 0.2761, 0.4362, 0.3233], ["B", 0.8135, 0.1335, 0.3809], ["B", 0.4574, 0.5366, 0.0741], ["N", 0.4296, 0.047, 0.5103], ["O", 0.0607, 0.9789, 0.2326], ["O", 0.5769, 0.2987, 0.4099], ["O", 0.3108, 0.0307, 0.168], ["Sc", 0.8896, 0.6093, 0.1023], ["O", 0.1274, 0.8479, 0.0308], ["Sc", 0.266, 0.6137, 0.5841], ["O", 0.1941, 0.5832, 0.1765], ["B", 0.5999, 0.6986, 0.7983], ["B", 0.9123, 0.7763, 0.3172], ["N", 0.203, 0.7344, 0.7215], ["Sc", 0.8893, 0.0789, 0.1767], ["Sc", 0.4893, 0.941, 0.8894], ["O", 0.2297, 0.6455, 0.9132], ["O", 0.8268, 0.0146, 0.7352], ["B", 0.9002, 0.3982, 0.4767], ["O", 0.6158, 0.2027, 0.1393], ["B", 0.9891, 0.4049, 0.2568], ["B", 0.3846, 0.0378, 0.6265], ["O", 0.5652, 0.8871, 0.515], ["B", 0.2772, 0.4012, 0.4341], ["N", 0.6278, 0.6182, 0.4083], ["B", 0.5063, 0.9712, 0.4497], ["O", 0.3831, 0.1802, 0.2881], ["O", 0.0089, 0.6852, 0.015], ["O", 0.3964, 0.7021, 0.5441], ["O", 0.5466, 0.403, 0.8091], ["Sc", 0.2456, 0.706, 0.0669], ["O", 0.6774, 0.2876, 0.9625], ["O", 0.8111, 0.453, 0.7849], ["Sc", 0.6827, 0.2776, 0.5459], ["O", 0.2151, 0.3063, 0.4707], ["O", 0.3216, 0.9689, 0.9432], ["O", 0.6433, 0.0336, 0.8371], ["O", 0.9777, 0.1525, 0.7311], ["Sc", 0.5908, 0.7159, 0.053], ["O", 0.7456, 0.0942, 0.2963], ["O", 0.5844, 0.4485, 0.6037], ["O", 0.5545, 0.2585, 0.6735], ["B", 0.7423, 0.9736, 0.8118], ["O", 0.3869, 0.4461, 0.0841], ["O", 0.9607, 0.8628, 0.9194], ["B", 0.8653, 0.4491, 0.8875], ["O", 0.4588, 0.5701, 0.3053], ["O", 0.7875, 0.4194, 0.5067], ["O", 0.5784, 0.526, 0.0733], ["Sc", 0.4396, 0.8916, 0.204], ["O", 0.9111, 0.7713, 0.7468], ["Sc", 0.1624, 0.0129, 0.0652], ["Sc", 0.2374, 0.4142, 0.1559], ["N", 0.2107, 0.5238, 0.7431], ["O", 0.4201, 0.9582, 0.7066], ["N", 0.2286, 0.1529, 0.9261], ["N", 0.1473, 0.0881, 0.403]]}, "run_times": ["r²SCAN and HSE06 on the channel's crystal in our DFT code (8 atoms): 8 s on 16 vCPUs (Intel Xeon).", "melt, quench and vibrations of the glass with PET-MAD, 6 runs (121 atoms): 3,296 to 3,415 s each on 4 vCPUs (AMD EPYC).", "r²SCAN relaxation of the glass in our DFT code, 6 runs (121 atoms): 228 to 532 s each on 16 vCPUs (AMD EPYC).", "levels of the glass in our DFT code, once with HSE06 and twice with dielectric-dependent PBE0, 6 runs (121 atoms): 295 to 1,188 s each on 16 vCPUs (AMD EPYC, Intel Xeon).", "melt and quench of the insulator on the channel with PET-MAD, 10 runs (291 atoms): 1,593 to 5,458 s each on 16 vCPUs (AMD EPYC).", "r²SCAN relaxation of the stack in our DFT code, 10 runs (387 atoms): 239 to 724 s each on 16 vCPUs (AMD EPYC, Intel Xeon)."]}